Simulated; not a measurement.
{"formula": "Mn2Se3", "space_group": "R-3m", "property": "optical response and colour of a metal", "method": {"name": "r²SCAN+rVV10", "program": "dft", "known_error": "In our tests on 21 metals, its reflectance near 633 nm missed the measured one by 4 percentage points in the median, but by 19 to 28 in copper, TiN and AuAl₂, and in an earlier test by 38 in VN."}, "notes": ["The spectrum is that of independent particles, without local fields or spin–orbit coupling. The free electrons' damping isn't calculated, but taken as 0.1 eV. The transitions between bands are smeared by 0.1 eV, and their lifetimes, which would smooth peaks and dips, are left out.", "A reflectance is a flat surface's at normal incidence, and the colour is that of its mirror reflection in daylight. They and ε are means over polarisations. The film is free-standing and has that mean ε, and the sunlight is AM1.5G. The sphere is far smaller than the wavelength, and a value for a range is a mean over photon energy. The dip is the lowest clear local minimum from 390 to 750 nm, and its place is only rough.", "These are the figures of the magnetic order that is given, and can change much with that order. The plasma energy and colour can be far off if the moments are false. Local fields would change ε most for light polarised perpendicular to its layers.", "The lowest plasmon is taken as the first energy at which ε₁ rises through zero with an ε₂ under 2, or under 5 if that zero is sharp. The strongest peak of energy loss can lie far higher. Over 8 eV ε₁ often grazes zero, so the plasmon can be many eV wide, and another zero could have counted. Its energy hasn't been tested against measurement.", "The remaining notes are on the crystal's structure and ground state.", "Without a U, r²SCAN+rVV10 can turn an insulating sulfide or selenide with moments into a metal, as r²SCAN did GaV₄S₈ in our tests, though most such metals had no gap in HSE06 either.", "r²SCAN+rVV10 can give a metal moments that are too large, or that the real one lacks, and can choose the wrong order.", "r²SCAN's large moments on Mn made several metals' volumes over 5% too large in our tests."], "caution": "The crystal's structure or ground state is in some doubt; see the notes after the results.", "values": {"unscreened_plasma_energy_of_free_electrons_eV": 2.89, "least_unscreened_plasma_energy_over_polarisations_eV": 2.13, "polarisation_of_plasmon_and_onset": "across c", "lowest_plasmon_eV": 18.96, "interband_onset_eV": null, "reflectance_percent": {"450 nm": 28, "550 nm": 36, "633 nm": 44, "650 nm": 44}, "permittivity_at_633_nm": {"ε1": -1.5, "ε2": 9.0}, "dip_in_reflectance": {"wavelength_nm": 400, "reflectance_percent": 26}, "interband_ε2": {"0.5 eV": 28, "0.75 eV": 38, "1 eV": 37, "1.25 eV": 21, "1.5 eV": 13, "2 eV": 8.6, "3 eV": 6.0, "5 eV": 5.3}, "plasmonic_quality_−ε1/ε2_at_633_nm": 0.17, "colour_CIELAB": {"L*": 67, "a*": 9, "b*": 12, "C*": 15}, "sunlight_absorbed_by_an_opaque_piece_percent": 51, "daylight_through_a_10_nm_film_percent": 54, "width_of_hyperbolic_range_eV": 0.0, "absorption_of_a_small_sphere_in_water_um2_per_um3": {"400 to 700 nm": 24, "700 to 1350 nm": 9.2}, "mean_interband_ε2_from_800_to_2500_nm": 28}, "structure": {"cell": {"a": 3.668, "c": 26.711}, "sites": [["Mn", "6c", 0, 0, 0.3953], ["Se", "3a", 0, 0, 0], ["Se", "6c", 0, 0, 0.2221]], "relaxed_in": "r²SCAN+rVV10", "starting_structure": "a calculated one from the Alexandria database"}, "ground_state": {"method": "r²SCAN+rVV10", "program": "dft", "energy_above_hull_meV_per_atom": 34, "magnetic_order": "ferromagnetic"}, "notes_on_the_results": {"notes": ["The free electrons' plasma energy is 2.89 eV (3.2 across c and 2.1 along c). The plasmon is given for light polarised across c, where the crystal conducts best. That polarisation's ε₁ first rises through zero at 0.52 eV, but with an ε₂ of 35 that is too damped to count as a plasmon. The lowest zero that is sharp, or has little loss, is the plasmon at 18.96 eV. By axis, the lowest plasmons are: none under 8 eV (a zero at 0.52 eV is too damped) across c and 2.38 eV (a zero at 0.41 eV is too damped) along c.", "Up to 8 eV, the mean ε₂ of the transitions between bands has local peaks of 40 at 0.8 eV and 8.2 at 3.8 eV. For light polarised across c, the ε₂ of the transitions between bands is already over 1 at 0.3 eV, the lowest energy that is looked at, so no onset is given. A clear window, in which it stays under 1 just above the plasmon, is looked for only where the plasmon lies under 5 eV.", "At 633 nm, by axis, ε is −0.61 + 8.3i across c and −3.3 + 10i along c. Depending on the polarisation, it reflects 41% across c and 51% along c, a contrast of 10 points.", "Between 0.5 and 5 eV, a small sphere of it in water absorbs with its most prominent peak at 2.28 eV, where its cross-section for each volume is 33 μm² per μm³ and ε is −1.9 + 4.7i for the polarisation that absorbs most. By 5 eV that cross-section has risen further, to 55. The sphere's plasmon needs ε₁ near −3.5 and a small ε₂.", "From 5.84 eV to 6.31 eV, ε₁ is negative for one polarisation and positive for another, and that is the widest of several such stretches. But to count as hyperbolic it has to be larger in size than ε₂ in both, and no such range is 0.05 eV wide. Within that stretch it comes nearest at 5.96 eV, where ε is 1.0 + 4.4i across c and −0.30 + 5.2i along c.", "The remaining notes are on the crystal's structure and ground state.", "Another structure of this formula, one from Alexandria in space group C2/m, lies 28 meV per atom below the crystal.", "The Mn ions lie on a symmetry axis and, by a rough count from the net moment, may have their d level partly filled, and no run started from a Jahn–Teller distortion that alternates from ion to ion. So r²SCAN+rVV10 could have missed a gap that needs such a distortion, or an order of the orbitals or charges."]}, "run_times": {"this_property": ["r²SCAN+rVV10 single point with independent-particle optics (5 atoms, 968 k-points, 85 bands, k·p interpolation between the k-points, spin-polarised): 3.0 min on 4 vCPUs (Intel Xeon)."]}}